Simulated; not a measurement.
{"formula": "SrAg3Ga3", "space_group": "R-3m", "property": "Bader charges", "method": {"name": "r²SCAN, with Bader's analysis of the density", "program": "our DFT code", "known_error": "In our tests on over 100 crystals, our DFT code's and VASP's mean charges of an element differed by 0.01 e in the median, and by about 0.3 e at most, in perchlorates, where our DFT code's match a calculation with all the electrons."}, "notes": ["A Bader charge is not an oxidation state: in a salt it's usually smaller, and in an alloy it also counts how the atoms share the space.", "Our own script averages the atoms' charges, and gives any maximum of the density on a bond between two like atoms of a non-metal or metalloid to those atoms.", "Electrons between the atoms, as in an electride, count as an atom's unless the density has a maximum there."], "structure": {"cell": {"a": 7.449, "c": 17.879}, "sites": [["Sr", "6c", 0, 0, 0.1276], ["Ag", "18h", 0.1282, 0.8718, 0.6931], ["Ga", "18h", 0.1227, 0.8773, 0.4365]], "relaxed_in": "r²SCAN", "starting_structure": "a calculated one from the Alexandria database"}, "values": {"mean_charges_e": {"Sr": 1.4, "Ag": -0.36, "Ga": -0.11}, "mean_basin_volumes_Å3": {"Sr": 19.9, "Ag": 21.6, "Ga": 19.5}}, "ground_state": {"method": "r²SCAN", "program": "our DFT code", "energy_above_hull_meV_per_atom": 95, "magnetic_order": "none"}, "run_times": {"this_property": ["Our DFT code, r²SCAN single point with Bader charges (14 atoms, 7×7×7 k-mesh): 60 s on 4 vCPUs (Intel Xeon)."]}}